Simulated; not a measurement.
{"title": "Ga dissolved in ZrSi₂", "series": ["Ga in silicides, between the sites", "Ga in silicides, on a metal's site", "Ga in silicides, on a non-metal's site", "Guests in ZrSi₂, between the sites", "Guests in ZrSi₂, on the Si site", "Guests in ZrSi₂, on the Zr site"], "method": "Plane-wave PAW DFT in our DFT code, in a neutral periodic cell of the ideal crystal, of fixed size, at 0 K, with no zero-point energy or spin–orbit coupling. The learned potential PET-MAD-S 1.6 proposed starting structures, and gives none of the values. r²SCAN relaxed them with quicker settings: a 2×2×2 k-mesh, a smearing of 0.2 eV, coarser grids, larger cores for a host's late metals, and plane waves that fade out around 390 eV. r²SCAN's energies are single points at those structures, on a 5×5×5 mesh (interpolated from a coarser one) with that cutoff at 390 eV and a search for lower electronic and magnetic states, and are extrapolated from a smearing of 0.1 eV to none. PBEsol, RPBE and optB86b-vdW gave single points on the coarse mesh, with spin only where r²SCAN has moments and with those structures stretched to each one's own lattice, and take r²SCAN's correction for the mesh.", "definitions": "A solution energy is that of putting one guest atom in the crystal, and is positive where that costs energy. The guest comes from orthorhombic (α) Ga. A removed host atom goes to a reservoir at either of two limits. Each is where the host meets that pure element (hexagonal close-packed Zr; diamond-cubic Si) or, if that comes first, where the other element's vacancies cost nothing. Each method has its own limits, which are named as in r²SCAN. These are outer bounds, which ignore antisites, the host's other compounds and any that the guest would form. A relaxation volume is by how much the defect would swell the crystal at a fixed shape (which the bulk modulus also assumes), from the cell's pressure. The strain energy is roughly what that swelling would take off the solution energy, and hasn't been taken off. A route's highest saddle includes the making of any vacancy, and so is its activation energy in equilibrium, along its easiest direction. Routes and sites that aren't listed aren't compared, and may be lower.", "known_errors": "These solution energies haven't been checked against measurements. Interstitials' barriers in compounds haven't been checked against measurements. In compounds, activation energies were on average 51% off the measured ones, and 9 of 10 were too high. That misses our mark for the values. In tests, a final mesh 1.6 times as dense moved 9 solution energies by 0.03 eV on average (0.9% of their size, and 0.06 eV at most). Cells of twice the size moved 15 solution energies by 0.05 eV on average (1.4% of their size, and 0.19 eV at most). VASP in our DFT code's place moved 9 solution energies by 0.01 eV on average (0.3% of their size, and 0.03 eV at most).", "host": {"name": "ZrSi₂", "structure": "ZrSi₂ type (C49)", "space_group": "Cmcm (63)", "r²SCAN lattice constants, Å": [3.688, 14.868, 3.666], "r²SCAN bulk modulus, GPa": 133, "supercell": "120 sites, at least 13.93 Å from their images", "formation energy, eV per atom": {"r²SCAN": -0.66, "PBEsol": -0.76, "RPBE": -0.63, "optB86b-vdW": -0.67}, "r²SCAN mean Bader charges, e": {"Zr": 1.44, "Si": -0.72}, "r²SCAN chemical potentials, in eV from the pure elements'": {"Zr-rich (where Si vacancies cost nothing)": {"Zr": -0.4, "Si": -0.79}, "Si-rich": {"Zr": -1.99, "Si": 0.0}}}, "sites": {"on the Zr site": {"solution energy, eV": {"against pure Zr": {"r²SCAN": 4.57, "PBEsol": 4.36, "RPBE": 4.12, "optB86b-vdW": 4.24}, "Zr-rich (where Si vacancies cost nothing)": {"r²SCAN": 4.17, "PBEsol": 4.36, "RPBE": 3.89, "optB86b-vdW": 4.24}, "Si-rich": {"r²SCAN": 2.58, "PBEsol": 2.08, "RPBE": 2.23, "optB86b-vdW": 2.23}}, "agreement": "r²SCAN, PBEsol, RPBE and optB86b-vdW put its value against pure Zr from 4.12 to 4.57 eV, a spread of 10% of r²SCAN's value.", "in r²SCAN": {"guest's nearest atoms' distances, Å": {"Si": [2.61, 2.61, 2.62, 2.64, 2.74, 2.74, 2.77, 2.78, 3.31, 3.31]}, "guest's Bader charge, e": 0.24, "guest's Bader volume, Å³": 14.7, "guest's moment, μB": 0.0, "relaxation volume, Å³": 3.0, "those distances in the perfect crystal, Å": {"Si": [2.72, 2.72, 2.72, 2.72, 2.82, 2.82, 2.82, 2.82, 2.98, 2.98]}, "guest's distance from the site, Å": 0.39, "largest move of a host atom, Å": 0.12, "strain energy of the fixed cell, eV": 0.0, "atoms around the guest (x y z from it, Å)": "Si 0.00 -1.83 1.86; Si 1.90 -1.80 -0.04; Si -1.90 -1.80 -0.04; Si 0.00 -1.81 -1.92; Si 1.75 1.20 1.73; Si -1.75 1.20 1.73; Si 1.74 1.19 -1.80; Si -1.74 1.19 -1.80; Si 1.82 2.76 -0.04; Si -1.83 2.76 -0.04"}}, "on the Si site": {"solution energy, eV": {"against pure Si": {"r²SCAN": -0.17, "PBEsol": -0.02, "RPBE": -0.06, "optB86b-vdW": -0.08}, "Zr-rich (where Si vacancies cost nothing)": {"r²SCAN": -0.96, "PBEsol": -1.16, "RPBE": -0.89, "optB86b-vdW": -1.09}, "Si-rich": {"r²SCAN": -0.17, "PBEsol": -0.02, "RPBE": -0.06, "optB86b-vdW": -0.08}}, "agreement": "r²SCAN, PBEsol, RPBE and optB86b-vdW put its value against pure Si from -0.17 to -0.02 eV, a spread of 88% of r²SCAN's value.", "in r²SCAN": {"guest's nearest atoms' distances, Å": {"Si": [2.62, 2.62, 2.62, 2.62], "Zr": [2.86, 2.86, 2.87, 2.87]}, "guest's Bader charge, e": -0.29, "guest's Bader volume, Å³": 16.9, "guest's moment, μB": 0.0, "relaxation volume, Å³": 1.6, "those distances in the perfect crystal, Å": {"Si": [2.6, 2.6, 2.6, 2.6], "Zr": [2.82, 2.82, 2.82, 2.82]}, "guest's distance from the site, Å": 0.0, "largest move of a host atom, Å": 0.04, "strain energy of the fixed cell, eV": 0.0, "atoms around the guest (x y z from it, Å)": "Si -1.86 -0.01 -1.84; Si 1.86 -0.01 -1.84; Si -1.86 -0.01 1.85; Si 1.86 -0.01 1.85; Zr 1.88 2.16 0.00; Zr -1.88 2.16 0.00; Zr 0.00 -2.18 -1.87; Zr 0.00 -2.18 1.87; Si 0.00 2.91 -1.82; Si 0.00 2.91 1.82; Si 1.83 -2.92 0.00; Si -1.83 -2.93 0.00", "each Wyckoff site's energy over the lowest, with the quicker settings, eV": [["4c", 0.04], ["4c", 0.0]]}}, "added, as an interstitial": {"solution energy, eV": {"r²SCAN": 2.85, "PBEsol": 2.82, "RPBE": 2.85, "optB86b-vdW": 2.92}, "agreement": "r²SCAN, PBEsol, RPBE and optB86b-vdW put it from 2.82 to 2.92 eV, a spread of 4% of r²SCAN's value.", "in r²SCAN": {"form": "The guest is on a site of Si, 0.31 Å from its centre. An atom of Si (2.3 Å from the guest) lies off the sites, 2.32 Å from an atom of Si.", "guest's nearest atoms' distances, Å": {"Si": [2.35, 2.49, 2.49, 3.02, 3.02], "Zr": [2.66, 2.91, 2.91, 2.95]}, "guest's Bader charge, e": -0.28, "guest's Bader volume, Å³": 16.0, "guest's moment, μB": 0.0, "relaxation volume, Å³": 16.5, "atoms around the guest (x y z from it, Å)": "Si 0.00 -0.95 2.15; Si -1.91 -0.05 -1.59; Si 1.91 -0.05 -1.59; Zr 0.00 2.13 -1.60; Zr 1.85 -2.22 0.32; Zr -1.85 -2.22 0.32; Zr 0.00 1.99 2.18; Si -2.14 -0.02 2.13; Si 2.14 -0.02 2.13; Si 0.00 -3.02 -1.52; Si 0.00 -0.07 -3.39; Si -1.83 2.85 0.30; Si 1.83 2.85 0.30", "strain energy of the fixed cell, eV": 0.06}}}, "compared": {"Zr-rich (where Si vacancies cost nothing)": {"lowest of these sites": {"r²SCAN": "Si site", "PBEsol": "Si site", "RPBE": "Si site", "optB86b-vdW": "Si site"}, "each route's highest saddle over the guest on its lowest site, eV": {"as an interstitial": {"r²SCAN": 4.84, "PBEsol": 4.95, "RPBE": 4.65, "optB86b-vdW": 4.97}, "by Si vacancies": {"r²SCAN": 1.42, "PBEsol": 1.29, "RPBE": 1.22, "optB86b-vdW": 1.21}}, "lowest of these routes": {"r²SCAN": "by Si vacancies", "PBEsol": "by Si vacancies", "RPBE": "by Si vacancies", "optB86b-vdW": "by Si vacancies"}}, "Si-rich": {"lowest of these sites": {"r²SCAN": "Si site", "PBEsol": "Si site", "RPBE": "Si site", "optB86b-vdW": "Si site"}, "each route's highest saddle over the guest on its lowest site, eV": {"as an interstitial": {"r²SCAN": 4.05, "PBEsol": 3.81, "RPBE": 3.82, "optB86b-vdW": 3.96}, "by Si vacancies": {"r²SCAN": 2.22, "PBEsol": 2.43, "RPBE": 2.05, "optB86b-vdW": 2.21}}, "lowest of these routes": {"r²SCAN": "by Si vacancies", "PBEsol": "by Si vacancies", "RPBE": "by Si vacancies", "optB86b-vdW": "by Si vacancies"}}}, "run_times": ["r²SCAN relaxation of the perfect supercell, in our DFT code (120 atoms): 83 s on 16 vCPUs (AMD EPYC).", "r²SCAN single points at the full cutoff, on the fine mesh with a search for lower electronic states, and on the coarse mesh, in our DFT code, 12 runs (120 to 121 atoms): 25 to 41 s each on one H100.", "single points in PBEsol, RPBE, optB86b-vdW, in our DFT code, 4 runs (120 to 121 atoms): 9 to 44 s each on one H100.", "relaxations of a reference crystal or molecule in each functional, in our DFT code, 8 runs (2 to 8 atoms): 5 to 217 s each on 8 vCPUs (AMD EPYC, Intel Xeon).", "a search for single sites' forms with the learned potential PET-MAD-S 1.6, which only proposes structures, 2 runs (120 atoms): 83 to 185 s each on 4 vCPUs (Intel Xeon).", "r²SCAN relaxations of one site, in our DFT code, 2 runs (120 atoms): 83 to 117 s each on 8 vCPUs (AMD EPYC 9755).", "a search for forms and paths with the learned potential PET-MAD-S 1.6, which only proposes structures (121 atoms): 3,124 s on 8 vCPUs (AMD EPYC).", "a stretch of the search for the lowest path, which is many r²SCAN relaxations and elastic bands, in our DFT code (121 atoms): 270 s on one H100."]}